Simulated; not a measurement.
{"formula": "Ca3AsN", "space_group": "Pm-3m", "property": "relaxed structure and formation energy", "method": {"name": "r²SCAN", "program": "dft", "known_error": "On compounds other than oxides and halides in our tests, it missed measured formation enthalpies by 0.06 eV per atom and volumes by 1.6% on average. Its competing phases and elements may have used any of our builds. Put on one zero, their energies agreed within 0.13 meV per atom in nine of ten, but about one magnetic run in fifty ended in another state."}, "notes": ["A learned potential took the relaxation's first steps, and DFT finished it. No distortion of lower symmetry was looked for, except any that an order of spins or orbitals brings, so the crystal may be unstable against one.", "The hull is built from a list of measured and predicted phases of these elements, in the same method. Most of those were relaxed by a learned potential and then loosely by DFT, which in a few left the potential's cell as it was.", "The formation energy is relative to fcc Ca, black As (not its usual form) and N₂ molecules.", "A real form can lie above another if it is made at high pressure or temperature. DFT can also misrank two forms, as r²SCAN puts rutile above anatase, and hcp Co above bcc."], "structure": {"cell": {"a": 4.738}, "sites": [["Ca", "3c", 0, 0.5, 0.5], ["As", "1a", 0, 0, 0], ["N", "1b", 0.5, 0.5, 0.5]], "relaxed_in": "r²SCAN", "before_relaxation": {"source": "a calculated one from the Materials Project", "space_group": "Pm-3m", "cell": {"a": 4.751}, "sites": [["Ca", "3c", 0, 0.5, 0.5], ["As", "1a", 0, 0, 0], ["N", "1b", 0.5, 0.5, 0.5]]}}, "values": {"formation_energy_eV_per_atom": -1.29, "energy_above_hull_meV_per_atom": 6, "cohesive_energy_eV_per_atom": 4.07, "band_gap_eV": 1.08, "gap_is_direct": true, "least_direct_gap_eV": 1.08, "density_g_per_cm3": 3.26, "volume_Å3_per_atom": 21.28, "magnetic_order": "none", "dimensions_of_bonding": 3, "is_polar": false, "nearest_neighbours_Å": {"Ca–N": 2.37, "Ca–As": 3.35}, "neighbours": {"Ca": "2 N at 2.37 Å (180° apart), 8 Ca at 3.35 Å and 4 As at 3.35 Å [CaN₂As₄ octahedron, uneven bonds]", "As": "12 Ca at 3.35 Å", "N": "6 Ca at 2.37 Å"}, "lowest_mixture_of_other_formulas": [{"formula": "Ca3As2", "space_group": "Pnma", "share_of_atoms": 0.5, "formation_energy_eV_per_atom": -1.376, "structure_is_from": "our own calculations"}, {"formula": "Ca3N2", "space_group": "Ia-3", "share_of_atoms": 0.5, "formation_energy_eV_per_atom": -0.953, "structure_is_from": "the Materials Project"}], "energy_above_that_mixture_meV_per_atom": -125}, "measured": ["Measured on Ca3AsN (Pnma): volume 21.59 Å³/atom (diffraction).", "Measured on Ca3AsN (Pnma): volume 21.45 Å³/atom (diffraction)."], "notes_on_the_results": {"notes": ["Through its 4 As and 2 N, Ca shares faces with 8 Ca, edges with 4 Ca, and corners with 22 Ca (Ca–N/As–Ca 120 to 180°).", "The crystal lies 6 meV per atom above another structure of this formula, a measured one (COD 1005009) in space group Pnma. That structure has a formation energy of −1.296 eV per atom and 21.4 Å³ per atom, and is listed with 20 atoms in its primitive cell. On its own mesh of k-points, that structure's gap is 1.2 eV in r²SCAN.", "The relaxed crystal is itself among the listed phases, one from the Materials Project, and the Materials Project or the COD lists a sample in its space group.", "No moments survive from a start with parallel spins.", "The band gap is direct, at Γ.", "At its size, the gap in r²SCAN is typically 20 to 40% too narrow, by our tests, and can be under half the real one."]}, "run_times": {"relaxation_and_ground_state": ["The learned potential PET-MAD, first guess at the structure, which DFT may not use (5 atoms): 15 s on 4 vCPUs (AMD EPYC).", "r²SCAN single point, 2 runs (5 atoms): 6 s (500 k-points) and 7 s (5×5×5 k-mesh, spin-polarised) on 4 vCPUs (AMD EPYC).", "r²SCAN relaxation (5 atoms, 5×5×5 k-mesh, 4 steps): 7 s on 4 vCPUs (AMD EPYC).", "r²SCAN single point with band energies, 2 runs (5 atoms, 5×5×5 k-mesh): 4 s (bands at 36 k-points) and 6 s (bands at 2 k-points) on 4 vCPUs (AMD EPYC).", "Together these used 3.0 vCPU-minutes."]}}